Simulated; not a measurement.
{"formula": "Mg2TeS", "space_group": "R3m", "property": "phonon spectrum", "method": {"name": "harmonic phonons by finite displacements in r²SCAN+rVV10", "program": "The DFT code for the forces and phonopy 4.13 for the interpolation, with our own scripts for the force constants and sums", "known_error": "In our tests of r²SCAN on insulators without moments, the highest optical frequency at Γ, without any longitudinal shift, was typically 1.3% from the measured one (91 crystals) and the entropy at 298 K 1.2% (62), with nine in ten within about 6 and 4%, but one soft polar mode was 30% too low."}, "notes": ["The force constants are from frozen waves at 8 distinct wavevectors, on a superlattice that is at least 17 Å across.", "The LO–TO splitting is from Born charges and ε∞ found by perturbation theory with r²SCAN.", "The optical frequencies at Γ are without the shift of the longitudinal modes.", "The sums over the modes are given whether or not the crystal survives to each temperature, and leave out anharmonicity and thermal expansion.", "An instability between the calculated wavevectors could be missed, as could a weak one to a uniform strain.", "The Debye temperature is that of a Debye spectrum with the same mean frequency, and can lie far from the usual one, which rests on the sound waves.", "The dispersion's lines are in the reciprocal axes of the conventional cell, and run from Γ up to the wave that doubles the primitive cell. A point with * is interpolated, which is least sure for the lowest branches, and can make a real mode imaginary. At ζ = 0 the longitudinal modes have their shift for that direction.", "Wavevectors q are in the reciprocal axes of the conventional cell.", "The values leave out spin–orbit coupling.", "The remaining notes are on the crystal's structure and ground state.", "The gap in r²SCAN+rVV10 is typically 20 to 30% too narrow, by our tests.", "With spin–orbit coupling a gap in r²SCAN+rVV10 is usually too narrow, so it needn't be nearer the real one than the gap without."], "caution": "The crystal's structure or ground state is in some doubt; see the notes after the results.", "structure": {"cell": {"a": 4.26, "c": 21.056}, "sites": [["Mg", "3a", 0, 0, 0], ["Mg", "3a", 0, 0, 0.4805], ["Te", "3a", 0, 0, 0.6124], ["S", "3a", 0, 0, 0.1159]], "relaxed_in": "r²SCAN+rVV10", "starting_structure": "a calculated one from the Materials Project"}, "values": {"has_imaginary_modes": false, "highest_frequency_cm-1": 394, "optical_frequencies_at_gamma_cm-1": [63, 63, 194, 266, 267, 267, 277, 277, 351], "highest_longitudinal_frequency_at_gamma_cm-1": 394, "frequencies_at_zone_boundary_cm-1": {"q = (0, 0, 3/2)": [33, 33, 59, 59, 93, 160, 266, 266, 276, 276, 305, 391], "q = (0, 1/2, 1)": [44, 48, 80, 112, 180, 229, 251, 261, 271, 284, 309, 343], "q = (1/2, 0, 1/2)": [50, 82, 97, 115, 175, 215, 256, 260, 271, 280, 302, 344]}, "dispersion_cm-1": {"(ζ, 0, 0)": {"ζ = 0": [0, 0, 0, 63, 63, 194, 266, 267, 267, 277, 346, 351], "ζ = 3/8*": [47, 64, 94, 108, 175, 201, 249, 262, 270, 285, 315, 342], "ζ = 3/4": [46, 59, 87, 92, 143, 173, 255, 264, 271, 282, 321, 360], "ζ = 9/8*": [28, 49, 71, 72, 96, 169, 263, 265, 276, 277, 315, 377], "ζ = 3/2": [44, 48, 80, 112, 180, 229, 251, 261, 271, 284, 309, 343]}, "(ζ, ζ, 0)": {"ζ = 0": [0, 0, 0, 63, 63, 194, 266, 267, 267, 277, 346, 351], "ζ = 1/6*": [41, 63, 84, 110, 151, 189, 250, 267, 274, 279, 324, 343], "ζ = 1/4": [56, 79, 90, 143, 174, 205, 248, 263, 274, 276, 302, 340], "ζ = 1/3*": [62, 82, 84, 160, 173, 218, 248, 263, 266, 278, 293, 340], "ζ = 1/2": [44, 48, 80, 112, 180, 229, 251, 261, 271, 284, 309, 343]}, "(0, 0, ζ)": {"ζ = 0": [0, 0, 0, 63, 63, 195, 267, 267, 277, 277, 296, 394], "ζ = 3/8*": [9, 9, 32, 63, 63, 191, 267, 267, 277, 277, 297, 394], "ζ = 3/4*": [19, 19, 61, 62, 62, 179, 266, 266, 276, 276, 301, 393], "ζ = 9/8*": [28, 28, 60, 60, 84, 167, 266, 266, 276, 276, 304, 392], "ζ = 3/2": [33, 33, 59, 59, 93, 160, 266, 266, 276, 276, 305, 391]}}, "density_of_states": {"bin_width_cm-1": 20, "percent_of_modes": [0, 2, 9, 8, 9, 3, 3, 2, 7, 3, 3, 1, 8, 21, 6, 6, 2, 7, 1, 0]}, "mean_frequency_cm-1": 199, "mean_frequency_by_element_cm-1": {"Mg": 241, "Te": 100, "S": 216}, "debye_temperature_of_the_mean_frequency_K": 382, "widest_gap_cm-1": 18, "branch_groups": [{"branches": 6, "range_cm-1": [0, 229], "kinetic_energy_percent": {"Te": 45, "Mg": 29, "S": 26}}, {"branches": 6, "range_cm-1": [247, 394], "kinetic_energy_percent": {"Mg": 71, "S": 24}}], "zero_point_energy_meV_per_atom": 37.0, "vibrational_free_energy_meV_per_atom": {"50 K": 36, "100 K": 32, "200 K": 14, "298 K": -14, "600 K": -141, "1000 K": -370}, "vibrational_entropy_J_per_K_mol_atoms": {"50 K": 4.2, "100 K": 11.0, "200 K": 23.0, "298 K": 31.7, "600 K": 48.3, "1000 K": 60.8}, "isochoric_heat_capacity_J_per_K_mol_atoms": {"50 K": 6.6, "100 K": 13.5, "200 K": 20.5, "298 K": 22.7, "600 K": 24.4, "1000 K": 24.7}, "isochoric_specific_heat_at_298_K_J_per_g_K": 0.437, "mean_on_site_force_constant_N_per_m": {"Mg": 93, "Te": 113, "S": 101}, "rms_displacement_along_one_axis_at_298_K_Å": {"Mg": 0.128, "Te": 0.124, "S": 0.115}, "rms_displacement_along_one_axis_at_0_K_Å": {"Mg": 0.062, "Te": 0.044, "S": 0.056}, "rms_displacement_by_axis_at_298_K_Å": {"Mg": {"c": 0.125, "perpendicular to c": 0.13}, "Te": {"c": 0.12, "perpendicular to c": 0.126}, "S": {"c": 0.114, "perpendicular to c": 0.115}}}, "ground_state": {"method": "r²SCAN+rVV10", "program": "dft", "energy_above_hull_meV_per_atom": 97, "magnetic_order": "none"}, "notes_on_the_results": {"notes": ["The zone's boundary is listed only where a wave doubles the cell. The softest mode there has 78% of its kinetic energy on Te and 17% on Mg, and moves the atoms mostly perpendicular to c.", "The remaining notes are on the crystal's structure and ground state.", "Another structure of this formula, one from Alexandria in space group I-42d, lies 42 meV per atom below the crystal."]}, "run_times": {"this_property": ["r²SCAN+rVV10 single point, 9 runs (4 atoms, 256 k-points): 9 to 18 s each on 4 vCPUs (AMD EPYC), summing to 2.3 min.", "r²SCAN+rVV10 single point, 49 runs: from 7 s to 21 s (both of those: 8 atoms, 128 k-points) on 16 vCPUs, summing to 10 min.", "r²SCAN DFPT permittivity and Born charges with their ground state (4 atoms, 196 k-points, further k-points of its own for the field's response): 44 s on 4 vCPUs (AMD EPYC).", "phonopy, phonon spectrum and thermal properties from given force constants (4 atoms): 2 s on 4 vCPUs (AMD EPYC).", "phonopy, phonon density of states from given force constants (4 atoms): 2 s on 4 vCPUs (AMD EPYC).", "phonopy, phonon dispersion from given force constants (4 atoms): 2 s on 4 vCPUs (AMD EPYC).", "Together these used 2.9 vCPU-hours."]}}